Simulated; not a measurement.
{"formula": "CaSn(BO3)2", "space_group": "R-3", "property": "point defect", "of": {"defect": "B vacancy"}, "method": {"name": "HSE06 supercell at one k-point, with the atoms held where r²SCAN left them after a search in PBEsol, and corrected for its size", "program": "VASP 6.6.1, with our DFT code for the band gap and the permittivities, and pydefect 0.10.1 for the correction"}, "notes": ["Charges from +3 to −3 were calculated, in a supercell of 80 atoms whose images lie 9.7 Å apart. There, at one mean-value k-point, away from Γ, VASP relaxed 37 defect structures with PBEsol, and then, with r²SCAN, the best at each charge that the defect held. A relaxation stops, often at its first step in the second functional, once it is predicted to gain under 4 meV more in the first or 8 meV in the second, and that gain is counted. One that runs out of steps may have up to 50 meV left. The size correction (after Kumagai and Oba) uses a static permittivity of 7.6 to 9.0 by axis.", "VASP then ran HSE06 on seven of the defect's structures and on the perfect cell, with the atoms held. Those are the states that were stable in r²SCAN or might become so, and the hybrid hasn't tested any other charge. The valence-band top is the perfect cell's highest level, moved by r²SCAN's step from its k-point to the true top, and the gap of 5.9 eV is HSE06's by our DFT code. These values leave out spin–orbit coupling, which hardly changes the ground state's gap.", "The remaining notes are on the crystal's structure and ground state.", "The gap in r²SCAN is typically 20 to 30% too narrow, by our tests."], "caution": "Some of these results are doubtful; see the notes after them.", "values": {"stable_charges": null, "transition_levels": null}, "structure": {"cell": {"a": 4.868, "c": 16.104}, "sites": [["Ca", "3a", 0, 0, 0], ["Sn", "3b", 0, 0, 0.5], ["B", "6c", 0, 0, 0.2396], ["O", "18f", 0.0292, 0.7331, 0.2419]], "relaxed_in": "r²SCAN", "starting_structure": "a measured one from the Crystallography Open Database"}, "ground_state": {"method": "r²SCAN", "program": "our DFT code", "energy_above_hull_meV_per_atom": 0, "magnetic_order": "none"}, "notes_on_the_results": {"notes": ["Its levels in HSE06 aren't settled, since not every run finished soundly.", "Counting from the valence-band top, the study from r²SCAN's energies, in the same gap, has (+3/+2) at 0.03 eV; (+2/+1) at 1.01 eV; (+1/−1) at 2.67 eV; (−1/−2) at 3.38 eV; (−2/−3) at 3.92 eV.", "These further numbers aren't settled. By HSE06's own states, at +2, +1, 0, −1, −2 and −3, (+2/+1) lies 0.99 eV above the valence-band top, (+1/−1) lies 2.91 eV below the conduction-band bottom, (−1/−2) lies 2.53 eV below the conduction-band bottom and (−2/−3) lies 2.08 eV below the conduction-band bottom."], "on_the_method": {"known_error": "This sort of defect wasn't checked systematically, but donors' levels deeper than 0.1 eV were 0.3 eV from measured ones on average, and anion vacancies' 0.5 eV."}}, "run_times": {"this_property": ["Our DFT code, r²SCAN single point (10 atoms, 98 k-points): 6 s on 4 vCPUs (AMD EPYC).", "Our DFT code, HSE06 single point (10 atoms, 4×4×4 k-mesh): 11 s on 16 vCPUs (AMD EPYC).", "Our DFT code, r²SCAN single point with band energies (10 atoms, 196 k-points, bands at 4 k-points): 8 s on 4 vCPUs (AMD EPYC).", "Our DFT code, r²SCAN DFPT Γ-point phonons, permittivity and Born charges with their ground state (10 atoms, 98 k-points, further k-points of its own for the field's response): 12 s on 16 vCPUs (AMD EPYC).", "pydefect, finite-size charge corrections, 44 runs: 2 to 3 s each on 4 vCPUs, summing to 1.9 min.", "Its runs, timed or not, include those on the perfect crystal, and the semilocal search for the defect's structures."]}}